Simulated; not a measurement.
{"material": "amorphous Al₅₃Mg₄₇ oxynitride with 47% N", "family": "silicate glasses and oxynitrides", "design": {"base": "Al", "second": "Mg", "second_percent": 47, "third": null, "third_percent": 0, "fourth": null, "fourth_percent": 0, "nitrogen": 47}, "nominal_atomic_percent": {"Al": 26.18, "Mg": 23.22, "N": 23.78, "O": 26.82}, "method": "One cell of this glass, which learned potentials quenched from the melt and DFT then relaxed. One cell's values scatter about the glass's. Springs kept the hot anions from pairing. So fast a quench leaves more disorder than a real glass has, and the composition may really crystallise or unmix. VASP then calculated the cells in r²SCAN+rVV10 at one k-point, without spin. A cell counts as relaxed if no force is over 0.15 eV/Å. A learned potential proposes how the ions follow a strain or a field, and directions in which it slides are pinned. That can leave one cell's modulus a fifth too high. The moduli are Voigt's averages, an upper bound. Neighbours are counted within 1.32 times the cation's usual distance to its three nearest anions, and their means are over the cations. The mean bond length averages each kind of bond's median. The formation energy is from the elements' crystals and molecules, whose runs had their own cutoff and k-meshes, with no correction. The electrons' responses are plain r²SCAN's. The spectrum is of independent electrons on a finer mesh, with the empty bands raised by HSE06's shift. Tauc's line is fitted where α is 30,000 to 200,000 per cm, and no gap is given where it ends well below the cells' lowest transitions. The index is at 633 nm, from ε∞ in a finite field, with that spectrum's dispersion.", "check_against_measurements": {"summary": "Against measurements on dense films and bulk glasses of oxides and oxynitrides, this method's mean error, and its root-mean-square error in a change, were: density 1% low and 5% (45 cases); Young's modulus 18% low and 21% (29 cases); index 1% high and 3% (34 cases); dielectric constant κ 3% low and 37% (76 cases); Tauc gap 13% low and 23% (31 cases, and 1 with no value). Over amorphous materials of all sorts, they were 1% high and 2% for 50 bond lengths, and 1% high and 13% for 53 coordination numbers. No formation energy or thermal conductivity was compared.", "properties": {"density": {"bar": "met", "least_change_taken_as_resolved": "12%"}, "Young's modulus": {"bar": "missed, with an error in a change of 21% (23% among films), against a bar of 11% and 64% for predicting no change", "least_change_taken_as_resolved": "26%"}, "refractive index": {"bar": "missed, with an error in a change of 4.1% among films, against a bar of 3.5% and 19% for predicting no change", "least_change_taken_as_resolved": "7%"}, "dielectric constant κ": {"bar": "missed, with an error in a change of 37% (45% among films), against a bar of 15% and 90% for predicting no change", "least_change_taken_as_resolved": "57%"}, "Tauc gap": {"bar": "missed, with an error in a change of 23%, against a bar of 9% and 39% for predicting no change", "least_change_taken_as_resolved": "26%"}, "mean bond length": {"bar": "missed, with an error in a change of 2.7% among films, against a bar of 2% and 22% for predicting no change", "least_change_taken_as_resolved": "4%"}, "mean coordination number": {"bar": "missed, with an error in a change of 13% (15% among films), against a bar of 10% and 69% for predicting no change", "least_change_taken_as_resolved": "17%"}}}, "atoms_in_the_cell": {"Al": 26, "Mg": 24, "N": 24, "O": 27}, "density_g_per_cm3": 2.841, "youngs_modulus_gpa": 129.388, "mean_coordination": 4.14, "mean_bond_length_angstrom": 1.949, "formation_energy_ev_per_atom": -2.071, "bulk_modulus_gpa": 104.404, "shear_modulus_gpa": 50.017, "failures": [], "structure_from_the_learned_potential": {"cubic_cell_side_angstrom": 10.659, "positions_angstrom": {"Al": [[8.208, 7.476, 0.711], [2.579, 1.411, 3.121], [9.696, 5.82, 3.643], [6.471, 7.46, 2.743], [2.97, 0.434, 8.533], [9.412, 4.268, 6.671], [7.197, 3.455, 9.246], [2.262, 8.155, 6.189], [0.636, 10.098, 6.851], [6.674, 2.253, 1.344], [9.158, 8.933, 3.45], [5.795, 1.335, 7.343], [0.655, 3.102, 3.314], [7.122, 9.843, 0.776], [1.83, 8.218, 9.097], [1.3, 2.348, 6.276], [0.018, 2.002, 1.058], [2.007, 5.74, 3.953], [3.623, 6.697, 2.242], [2.854, 5.759, 10.009], [4.552, 2.716, 10.052], [5.683, 1.643, 4.341], [4.438, 6.906, 7.621], [3.958, 0.516, 0.643], [7.972, 6.726, 5.437], [7.966, 5.178, 0.879]], "Mg": [[6.691, 4.167, 6.433], [4.735, 6.439, 5.025], [1.666, 9.006, 3.282], [8.675, 0.967, 6.31], [8.284, 9.343, 8.23], [9.906, 9.551, 0.482], [0.086, 0.328, 4.089], [0.555, 6.672, 1.164], [7.265, 6.497, 8.421], [4.105, 3.93, 7.677], [3.919, 3.54, 2.468], [3.728, 10.25, 5.542], [8.407, 0.748, 2.849], [10.556, 1.344, 8.915], [1.761, 5.438, 7.107], [10.056, 4.854, 9.43], [5.158, 9.393, 7.725], [1.851, 3.373, 10.579], [8.435, 3.355, 3.736], [1.653, 9.884, 0.669], [4.536, 8.308, 10.358], [10.105, 7.286, 7.02], [4.821, 9.796, 2.729], [7.021, 9.472, 5.391]], "N": [[0.954, 8.466, 7.528], [2.805, 6.658, 8.479], [8.117, 7.682, 6.967], [8.751, 10.412, 4.64], [9.274, 6.139, 1.863], [5.183, 5.43, 6.834], [4.89, 2.131, 1.066], [8.114, 4.24, 7.961], [10.557, 9.593, 2.47], [4.225, 0.498, 7.258], [1.788, 2.639, 1.848], [8.449, 4.909, 5.095], [8.182, 8.959, 10.249], [5.673, 2.668, 8.615], [7.376, 3.595, 0.37], [3.018, 9.606, 9.669], [3.754, 5.319, 3.414], [0.491, 4.801, 3.869], [2.98, 10.499, 2.153], [4.137, 8.242, 6.298], [9.758, 2.268, 2.653], [1.388, 1.847, 4.519], [1.657, 9.692, 5.234], [7.616, 8.818, 2.304]], "O": [[3.7, 6.731, 0.518], [0.226, 0.509, 0.056], [7.636, 0.808, 1.056], [6.895, 2.264, 3.176], [3.138, 1.573, 9.913], [1.447, 0.941, 7.601], [6.582, 7.172, 4.475], [6.71, 6.444, 1.307], [10.529, 5.411, 7.481], [9.407, 7.405, 4.456], [0.756, 8.228, 10.568], [1.221, 5.308, 10.529], [1.992, 6.549, 5.515], [6.918, 10.538, 7.264], [2.301, 3.582, 7.013], [9.728, 10.648, 7.646], [3.576, 4.161, 9.796], [4.761, 7.908, 2.767], [5.577, 7.737, 8.778], [4.096, 2.095, 3.819], [10.13, 2.618, 6.534], [6.44, 2.215, 5.869], [10.597, 2.957, 10.116], [8.464, 6.117, 10.051], [1.908, 7.136, 2.672], [5.498, 10.518, 4.432], [5.333, 9.901, 0.705]]}}, "structure_relaxed_by_dft": {"cubic_cell_side_angstrom": 10.627, "positions_angstrom": {"Al": [[8.184, 7.437, 0.734], [2.58, 1.401, 3.104], [9.668, 5.792, 3.631], [6.438, 7.438, 2.749], [2.942, 0.46, 8.502], [9.404, 4.251, 6.629], [7.193, 3.431, 9.215], [2.254, 8.143, 6.173], [0.618, 10.083, 6.818], [6.648, 2.225, 1.341], [9.136, 8.901, 3.435], [5.776, 1.341, 7.321], [0.66, 3.083, 3.309], [7.098, 9.794, 0.754], [1.83, 8.213, 9.082], [1.303, 2.344, 6.245], [0.016, 2.008, 1.046], [2.004, 5.712, 3.959], [3.612, 6.674, 2.248], [2.843, 5.746, 9.98], [4.547, 2.719, 10.035], [5.675, 1.631, 4.329], [4.427, 6.892, 7.597], [3.919, 0.49, 0.605], [7.944, 6.702, 5.429], [7.937, 5.143, 0.892]], "Mg": [[6.7, 4.159, 6.418], [4.717, 6.433, 5.018], [1.661, 8.965, 3.278], [8.622, 0.976, 6.279], [8.259, 9.321, 8.202], [9.867, 9.514, 0.45], [0.096, 0.321, 4.075], [0.558, 6.634, 1.16], [7.235, 6.527, 8.424], [4.105, 3.91, 7.654], [3.898, 3.521, 2.447], [3.711, 10.223, 5.512], [8.396, 0.738, 2.828], [10.503, 1.351, 8.875], [1.761, 5.431, 7.106], [9.994, 4.832, 9.38], [5.142, 9.382, 7.697], [1.856, 3.346, 10.515], [8.416, 3.325, 3.745], [1.614, 9.864, 0.706], [4.512, 8.285, 10.328], [10.083, 7.28, 6.985], [4.816, 9.785, 2.707], [6.997, 9.418, 5.389]], "N": [[0.952, 8.463, 7.519], [2.8, 6.663, 8.459], [8.093, 7.671, 6.949], [8.725, 10.372, 4.623], [9.259, 6.104, 1.849], [5.187, 5.417, 6.82], [4.865, 2.092, 1.066], [8.13, 4.181, 7.934], [10.53, 9.564, 2.442], [4.198, 0.518, 7.226], [1.787, 2.633, 1.832], [8.413, 4.894, 5.076], [8.15, 8.894, 10.203], [5.666, 2.658, 8.596], [7.353, 3.564, 0.368], [3.011, 9.612, 9.661], [3.746, 5.296, 3.42], [0.489, 4.771, 3.896], [2.965, 10.457, 2.149], [4.128, 8.23, 6.278], [9.734, 2.265, 2.645], [1.401, 1.83, 4.498], [1.641, 9.664, 5.213], [7.6, 8.77, 2.28]], "O": [[3.679, 6.72, 0.527], [0.209, 0.513, 0.041], [7.613, 0.785, 1.047], [6.882, 2.243, 3.166], [3.11, 1.607, 9.868], [1.427, 0.949, 7.573], [6.557, 7.174, 4.48], [6.682, 6.389, 1.348], [10.496, 5.41, 7.443], [9.373, 7.378, 4.436], [0.76, 8.201, 10.546], [1.212, 5.287, 10.48], [1.999, 6.532, 5.512], [6.893, 10.513, 7.251], [2.296, 3.577, 7.0], [9.681, 0.003, 7.616], [3.586, 4.167, 9.764], [4.735, 7.897, 2.775], [5.554, 7.729, 8.755], [4.092, 2.089, 3.803], [10.101, 2.604, 6.471], [6.437, 2.209, 5.85], [10.555, 2.956, 10.067], [8.414, 6.08, 10.027], [1.894, 7.096, 2.674], [5.496, 10.479, 4.416], [5.315, 9.859, 0.688]]}}, "run_times": ["melt and quench on the learned potential PET-MAD-S 1.6 (with VASP's single points, to correct its pressure), 6 runs (97 to 101 atoms): 6,075 to 8,421 s each on 4 vCPUs (AMD EPYC).", "r²SCAN+rVV10 relaxation in VASP, 6 runs (97 to 101 atoms): 258 to 775 s each on 16 vCPUs (AMD EPYC).", "r²SCAN response to a field in VASP, 4 runs (97 to 101 atoms): 527 to 867 s each on 16 vCPUs (AMD EPYC, Intel Xeon).", "r²SCAN+rVV10 force constants in VASP, 4 runs (97 to 101 atoms): 465 to 689 s each on 16 vCPUs (AMD EPYC, Intel Xeon).", "r²SCAN+rVV10 elastic constants in VASP, 6 runs (97 to 101 atoms): 676 to 956 s each on 16 vCPUs (AMD EPYC, Intel Xeon).", "HSE06 levels in VASP, 4 runs (97 to 101 atoms): 112 to 142 s each on 16 vCPUs (AMD EPYC, Intel Xeon).", "r²SCAN optical spectrum in VASP, 4 runs (97 to 101 atoms): 405 to 451 s each on 16 vCPUs (AMD EPYC)."]}